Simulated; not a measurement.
{"fragment": "Mo(CH3)", "formula": "MoCH3", "face": "Mo(110)", "about": "Part of a network of reactions for the thermal atomic layer deposition of Mo on itself. The slab was cut from the crystal at rev-vdW-DF2's lattice (a = 3.149 Å), and is 6.7 Å thick, with its lowest 50% of atoms held. In rev-vdW-DF2's tests of this slab with Cl, CO and an adatom, a finer k-mesh than the energies' moved an energy of adsorption by up to 0.03 eV (1.5%), a wider cell (where the site was the same) by 0.02 eV (0.8%), and more held layers by 0.02 eV (0.9%), where the percentages are of those energies' mean size. ", "method": "Plane-wave PAW DFT. rev-vdW-DF2 made the structures and vibrations, from starts that learned potentials proposed, and r²SCAN+rVV10, optB88-vdW and RPBE are single points on those structures. optB88-vdW is close kin to rev-vdW-DF2, so their agreement shows little, and RPBE has no dispersion, so it binds large fragments too weakly. A star marks what is adsorbed. Each fragment is alone in its cell on a clean face, where a film that grows is crowded and rough. Energies are electronic, with no zero-point energy unless they say so. The slab is Mo64, with its lowest 32 atoms held, in a cell of 1.12 nm² by 22.5 Å, with a dipole correction. Its k-mesh is 2×2 shifted for structures and 3×3 for energies, which are extrapolated from a Gaussian smearing of 0.2 eV. Each energy had a search for lower electronic states. rev-vdW-DF2's also tested for a magnet, and the other methods have spin only where it found one. Free molecules and solids were relaxed in rev-vdW-DF2 too, in cells and meshes of their own, and each method has one cutoff for them and the slab. Atoms count as bonded within 1.22 times the sum of their covalent radii plus 0.1 Å, and hollows of different stacking aren't told apart. Wavenumbers are with the slab held still, so by the reduced mass the stretch of a bond to one of its atoms is too low, by up to about half where that atom is much the lighter.", "search": "The learned potential PET-MAD relaxed 40 starts, which were made by docking it at random sites. It then tried 16 changes to the lowest. Another learned potential relaxed 96 more starts. DFT relaxed 5 of the proposed structures.", "known_errors": ["Against 9 binding energies of H, O and small molecules on Ru, Rh and Ir, derived from measurements, the mean absolute error was 0.33 eV (29% of the mean size) in rev-vdW-DF2, 0.49 (43%) in r²SCAN+rVV10, 0.33 (29%) in optB88-vdW and 0.29 (25%) in RPBE. In rev-vdW-DF2, all of them were too strong. RPBE's error is mostly that of NH₃ and two alkanes, which it binds too weakly or not at all. In rev-vdW-DF2, 7 differences between them of over 0.2 eV (0.61 on average) were 25% off, and 100% had the right sign. So rev-vdW-DF2 missed our pass mark (0.2 eV and 25%, with differences under 50% off and 85% right in sign). Trends between faces are barely tested. No measured case had a halogen, a precursor or a large ligand, or was on Mo or a compound.", "In all 26 whole reactions that were checked against tabulated enthalpies (of metal halides, carbonyls and RuO₄), all four methods put the way from the gaseous precursor to the film too far uphill, by a mean 1.6 to 1.9 eV a molecule (47% to 57% of the mean size). Their spread doesn't show this error, and how it's shared among the steps is unknown.", "A random 75 early fragments were searched again, about three times as hard and from another seed. In rev-vdW-DF2 that found a state over 0.1 eV lower (3% of a mean formation energy) in 6 of them, by at most 0.8 eV. The larger ones among them had had about 50 to 65 starts on PET-MAD, where later ones have 112."], "first_starts_that_became_something_else_on_PET-MAD": {"Mo* + CH3*": 4}, "formation_energy_eV": {"reaction": "Mo(solid) + CH4(g) → Mo(CH3)* + 0.5 H2(g)", "rev-vdW-DF2": 1.36, "r²SCAN+rVV10": 1.4, "optB88-vdW": 1.29, "RPBE": 1.67, "range": "0.38 eV, 27% of their mean size (0.11 eV without RPBE)", "signs": "agree"}, "in_rev-vdW-DF2": {"bonded": "Mo to 4 Mo; C to 1 Mo", "bonds_to_the_slab_Å": {"Mo1–Mo(s)": [2.42, 2.42, 2.69, 3.08], "C2–Mo(s)": [2.43]}, "own_bonds_Å": {"Mo1–C2": 2.19, "C2–H3": 1.1, "C2–H4": 1.1, "C2–H5": 1.13}, "bader_charge_e": -0.22, "bader_charges_e": {"Mo1": 0.23, "C2": -0.47, "H3": 0.02, "H4": 0.02, "H5": -0.01}, "work_function_eV": {"clean": 4.84, "with_it": 4.39}, "d_band_centre_of_the_bonded_atoms_when_clean_eV": -0.21, "largest_move_of_a_slab_atom_Å": 0.19, "wavenumbers_cm-1": "65 114 128 204 247 267 415 420 540 1155 1282 1355 2590 2910 2979", "poses_and_their_eV_above_it_on_the_structures_mesh": [["Mo to 4 Mo; C to 1 Mo", 0.0], ["Mo to 4 Mo; C to 1 Mo", 0.04], ["Mo to 4 Mo; C to 2 Mo; H to 1 Mo", 0.11], ["Mo to 4 Mo; C to 3 Mo; H to 1 Mo", 0.16]], "structure_Å": "Mo1 0.00 0.00 1.87; C2 -1.68 1.19 2.61; H3 -2.20 0.44 3.23; H4 -1.15 1.93 3.23; H5 -2.53 1.78 2.14; Mo(s) -1.71 1.21 0.18; Mo(s) -0.76 -1.39 0.05; Mo(s) 1.06 1.18 0.05; Mo(s) 2.02 -1.43 0.03"}, "run_times": ["a search for a fragment's poses with the learned potential PET-MAD (69 atoms): 114 s on 16 vCPUs (AMD EPYC).", "relaxations with a learned potential, and not DFT (69 atoms): 12 s on one shared H100.", "rev-vdW-DF2 relaxation of a slab, 6 runs (64 to 69 atoms): 29 to 382 s each on 16 vCPUs (AMD EPYC, Intel Xeon).", "rev-vdW-DF2 single point on a slab, with a search for lower electronic states, 3 runs (64 to 69 atoms): 19 to 445 s each on 16 vCPUs (AMD EPYC).", "r²SCAN+rVV10 single point on a slab, with a search for lower electronic states, 2 runs (64 to 69 atoms): 123 to 286 s each on 16 vCPUs (AMD EPYC, Intel Xeon).", "optB88-vdW single point on a slab, with a search for lower electronic states, 2 runs (64 to 69 atoms): 37 to 155 s each on 16 vCPUs (AMD EPYC, Intel Xeon).", "RPBE single point on a slab, with a search for lower electronic states, 2 runs (64 to 69 atoms): 32 to 85 s each on 16 vCPUs (AMD EPYC, Intel Xeon).", "rev-vdW-DF2 force constants of an adsorbate by finite differences in the DFT code (69 atoms): 1,357 s on 16 vCPUs (Intel Xeon)."]}